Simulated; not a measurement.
{"formula": "ScPdAl", "space_group": "Pnma", "property": "Bader charges", "method": {"name": "r²SCAN, with Bader's analysis of the density", "program": "our DFT code", "known_error": "In our tests on over 100 crystals, our DFT code's and VASP's mean charges of an element differed by 0.01 e in the median, and by about 0.3 e at most, in perchlorates, where our DFT code's match a calculation with all the electrons."}, "notes": ["A Bader charge is not an oxidation state: in a salt it's usually smaller, and in an alloy it also counts how the atoms share the space.", "Our own script averages the atoms' charges, and gives any maximum of the density on a bond between two like atoms of a non-metal or metalloid to those atoms.", "Electrons between the atoms, as in an electride, count as an atom's unless the density has a maximum there."], "values": {"mean_charges_e": {"Sc": 1.58, "Pd": -2.8, "Al": 1.22}, "mean_basin_volumes_Å3": {"Sc": 11.5, "Pd": 30.5, "Al": 10.7}}, "structure": {"cell": {"a": 6.467, "b": 4.326, "c": 7.534}, "sites": [["Sc", "4c", 0.0281, 0.25, 0.1839], ["Pd", "4c", 0.2616, 0.25, 0.8851], ["Al", "4c", 0.1497, 0.25, 0.5618]], "relaxed_in": "r²SCAN", "starting_structure": "a calculated one from the Alexandria database"}, "ground_state": {"method": "r²SCAN", "program": "our DFT code", "energy_above_hull_meV_per_atom": 0, "magnetic_order": "none"}, "run_times": {"this_property": ["Our DFT code, r²SCAN single point with Bader charges (12 atoms, 420 k-points): 40 s on 4 vCPUs (AMD EPYC)."]}}